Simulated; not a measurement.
{"formula": "Ba3PdAg3", "space_group": "C2/m", "property": "relaxed structure and formation energy", "method": {"name": "r²SCAN", "program": "dft", "known_error": "On alloys and other crystals with few anions or none in our tests, it missed measured formation enthalpies by 0.05 eV per atom and volumes by 1.5% on average. Its competing phases and elements may have used any of our builds. Put on one zero, their energies agreed within 0.13 meV per atom in nine of ten, but about one magnetic run in fifty ended in another state."}, "notes": ["A learned potential took the relaxation's first steps, and DFT finished it. No distortion of lower symmetry was looked for, except any that an order of spins or orbitals brings, so the crystal may be unstable against one.", "The hull is built from a list of measured and predicted phases of these elements, in the same method. Most of those were relaxed by a learned potential and then loosely by DFT, which in a few left the potential's cell as it was.", "In our tests the cohesive energies of 22 transition metals missed by 0.4 eV per atom on average, and a compound carries its elements' errors in proportion.", "The states at the Fermi level are averaged over about 0.1 eV.", "A label such as Ba1 counts that element's sites, in the structure's order.", "The formation energy is relative to bcc Ba, fcc Pd (ferromagnetic in r²SCAN, unlike the real metal; the moments lower that metal by about 10 meV per Pd atom) and fcc Ag.", "Our list of phases has no other structure of this formula, so none was compared."], "structure": {"cell": {"a": 12.17, "b": 4.621, "c": 17.221, "beta": 109.6}, "sites": [["Ba", "4i", 0.0291, 0, 0.2627], ["Ba", "4i", 0.1759, 0, 0.5795], ["Ba", "4i", 0.321, 0, 0.9076], ["Pd", "4i", 0.3973, 0, 0.129], ["Ag", "4i", 0.053, 0, 0.9406], ["Ag", "4i", 0.325, 0, 0.2661], ["Ag", "4i", 0.47, 0, 0.5768]], "relaxed_in": "r²SCAN", "before_relaxation": {"source": "a calculated one from the Alexandria database", "space_group": "C2/m", "cell": {"a": 12.314, "b": 4.649, "c": 17.406, "beta": 109.68}, "sites": [["Ba", "4i", 0.0286, 0, 0.2634], ["Ba", "4i", 0.176, 0, 0.579], ["Ba", "4i", 0.3207, 0, 0.9069], ["Pd", "4i", 0.3959, 0, 0.1295], ["Ag", "4i", 0.0529, 0, 0.9405], ["Ag", "4i", 0.3216, 0, 0.2661], ["Ag", "4i", 0.4678, 0, 0.5769]]}}, "values": {"formation_energy_eV_per_atom": -0.344, "energy_above_hull_meV_per_atom": 25, "cohesive_energy_eV_per_atom": 3.03, "band_gap_eV": 0.0, "states_at_fermi_level_per_eV_per_atom": 0.6, "unenhanced_sommerfeld_coefficient_mJ_per_K2_per_mol_of_atoms": 1.41, "density_g_per_cm3": 6.13, "volume_Å3_per_atom": 32.59, "magnetic_order": "none", "dimensions_of_bonding": 3, "is_polar": false, "nearest_neighbours_Å": {"Ag–Ag": 2.76, "Pd–Ag": 2.76, "Ba–Pd": 3.28, "Ba–Ag": 3.3}, "neighbours": {"Ba1": "2 Pd at 3.28 Å, 6 Ag at 3.30 to 3.60 Å and 4 Ba (1 at 4.26, 1 at 4.29 and 2 at 4.37 Å)", "Ba2": "7 Ag at 3.40 to 3.59 Å and 6 Ba at 4.24 to 4.40 Å", "Ba3": "4 Pd (2 at 3.42, 1 at 3.61 and 1 at 3.69 Å) and 7 Ag at 3.44 to 3.72 Å", "Pd": "3 Ag (2 at 2.76 and 1 at 2.78 Å) and 6 Ba at 3.28 to 3.69 Å", "Ag1": "1 Ag at 2.76 Å, 2 Pd at 2.76 Å and 6 Ba at 3.30 to 3.54 Å", "Ag2": "1 Pd at 2.78 Å, 1 Ag at 3.00 Å (Pd–Ag–Ag 111°) and 7 Ba at 3.41 to 3.72 Å", "Ag3": "2 Ag at 2.97 and 3.00 Å (115° apart) and 7 Ba at 3.40 to 3.60 Å"}, "lowest_mixture_of_other_formulas": [{"formula": "BaAg2", "space_group": "P6/mmm", "share_of_atoms": 0.429, "formation_energy_eV_per_atom": -0.291, "structure_is_from": "the Materials Project"}, {"formula": "BaAg", "space_group": "Pnma", "share_of_atoms": 0.286, "formation_energy_eV_per_atom": -0.267, "structure_is_from": "the Materials Project"}, {"formula": "BaPd", "space_group": "P6_3/mmc", "share_of_atoms": 0.286, "formation_energy_eV_per_atom": -0.589, "structure_is_from": "the Materials Project"}], "energy_above_that_mixture_meV_per_atom": 25}, "notes_on_the_results": {"notes": ["The BaAg₂ in the mixture lies 7 meV per atom below a measured form, which is in space group Imma (COD 2009180).", "No lower state came from starting with parallel spins."]}, "run_times": {"relaxation_and_ground_state": ["The learned potential PET-MAD, first guess at the structure, which DFT may not use (14 atoms): 10 s on 4 vCPUs (AMD EPYC).", "r²SCAN single point (14 atoms, 25 k-points, spin-polarised): 29 s on 4 vCPUs (AMD EPYC).", "r²SCAN single point, 4 runs (14 atoms): from 10 s (96 k-points, light settings) to 24 s (96 k-points, spin-polarised, light settings) on 16 vCPUs (AMD EPYC), summing to 74 s.", "r²SCAN relaxation (14 atoms, 108 k-points, 4 steps): 28 s on 16 vCPUs (AMD EPYC).", "r²SCAN single point with band energies (14 atoms, 120 k-points, bands at 138 k-points): 27 s on 16 vCPUs (AMD EPYC).", "Together these used 37 vCPU-minutes."]}}